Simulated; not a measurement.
{"material": "amorphous SiO₂/largely crystalline HfO₂ with an oxide layer of 50% Ca and 50% Dy", "family": "dipole layers between amorphous silica and largely crystalline hafnia", "design": {"dopant": "Ca", "codopant": "Dy", "share": 50}, "added_cations_1e14_per_cm2": {"Ca": 3.63, "Dy": 3.63}, "method": "Learned potentials made this structure. NEP89 quenched the two films, and PET-MAD relaxed them, and then, with every mass set to 25 u, melted the middle of the stack at 5000 K, held it at 3200 K for 4.5 ps, cooled it to 1400 K in 9 ps and then to 100 K, and relaxed it. r²SCAN in our DFT code at 500 eV (PAW, Γ point, dipole correction) then relaxed it for up to 12 steps, towards 0.12 eV/Å. Atoms tagged 0 stayed where the potentials put them, and those tagged 2 moved as one body. The undoped stacks' and crystalline oxides' values were calculated beforehand in our DFT code, with the same PAW files. A threshold shift is the vacuum step of a blank, which is the same stack with a layer of HfO₂, less this stack's. The learned potential is poor for open 4f shells, so it melted Y in place of Dy, and only the DFT relaxation tells the two apart. There Dy is trivalent, with its 4f electrons held in the core, so their levels are left out of the gap.", "check_against_measurements": "This method missed its check: for six elements, differences between mean shifts were 0.32 V off, where 0.25 was allowed and predicting no change gives 0.44. That supports a large change's direction, and not its size. The other quantities are unchecked. No measured shift was compared for Ca. Measured with Dy alone, in other stacks: about −0.25 V from a 1 nm cap, of which an unknown share reached the interface (Van Elshocht et al., Journal of Vacuum Science and Technology B 27, 209, 2009).", "limits": "There is no silicon channel, gate metal or fixed charge, and the layer was put at the interface by hand. The potentials have no explicit long-range electrostatics. PET-MAD's energies favour large dipoles more than r²SCAN's do, so it probably exaggerates differences between layers. The slab's free faces can set its gap. The melt's height is fixed by an assumed volume for each oxide, which the added thickness mostly repeats.", "note": "This is one small glass. Its step scatters from glass to glass by 0.6 to 1.2 V, depending on the layer, so only the mean of many is a prediction. A state's shares are as our DFT code divides it among the atoms, and another division would give other shares.", "caution": "Some of these results are doubtful; see the notes after them.", "zero_of_the_shifts": "The blank only adds HfO₂ to HfO₂, which should shift nothing, yet its vacuum step lies 0.26 ± 0.05 V from that of the stack with no layer, for an unknown cause. So the zero of these shifts is unsure by about that much, and those from the blank were mostly more negative than the measured ones.", "threshold_shift_of_all_cells_V": {"mean": -0.68, "standard_error": 0.082, "cells": 128, "mean_from_the_stack_with_no_layer": -0.415}, "r2SCAN": {"vacuum_step_hafnia_less_silica_eV": 0.067, "slab_gap_eV": 4.194, "highest_filled_state_shares": {"O": 0.95, "Si": 0.0, "Hf": 0.02, "Ca": 0.01, "Dy": 0.02}, "lowest_empty_state_shares": {"O": 0.7, "Si": 0.22, "Hf": 0.01, "Ca": 0.02, "Dy": 0.06}, "threshold_shift_V": -1.757, "largest_force_left_eV_per_angstrom": 0.09, "dopants": {"Ca": {"effective_coordination_number": 5.13, "oxygen_bond_angstrom": 2.376, "share_of_its_oxygens_on_Si": 0.4, "share_of_its_oxygens_on_Hf": 0.55}, "Dy": {"effective_coordination_number": 4.82, "oxygen_bond_angstrom": 2.241, "share_of_its_oxygens_on_Si": 0.5, "share_of_its_oxygens_on_Hf": 0.44}}, "Si_O_Si_bridges": 44, "oxygens_on_one_Si": 8, "O_O_bonds": 0}, "structure_from_the_learned_potentials": {"cell_angstrom": [10.5, 10.5, 29.0], "elements": "O O O O O O O O O Si O O Si Si O Si Si Si O O O O O O O Si O O O O O Si O O O O O O O O O O Si Si Si O Si O O O Si O O O Si Si O O Si Si Si O Si O Si Si O O Si O Si Si O Hf O O O O O O O Hf Hf O O O Hf Hf O Hf O O O Hf Hf O Hf O O O Hf O O O O O O Hf O O O O Hf O O Hf O Hf Hf O O O O Hf O Hf O O O O O Hf O Hf Hf O Hf Hf O Hf O Hf O O O O Ca Dy O O O O O O Ca Dy O Dy Ca Ca Dy O", "tags": "100100010010101110101101110110001101111000110010000000101110111110110000222121121221112121122211111112121211212221111122122112111222221221222122111111111111111111", "positions_angstrom": [[2.457, 2.576, 10.465], [7.977, 2.748, 6.994], [0.426, 9.484, 7.576], [4.203, 8.47, 10.76], [2.584, 2.646, 5.866], [4.185, 0.449, 6.328], [9.515, 9.741, 5.389], [1.62, 5.778, 10.005], [2.039, 4.202, 7.893], [7.746, 1.691, 8.189], [10.45, 9.934, 12.411], [6.371, 1.012, 7.733], [2.338, 1.184, 9.628], [0.568, 9.525, 5.95], [5.97, 4.426, 12.898], [5.317, 5.111, 9.802], [1.52, 5.881, 11.61], [9.56, 9.828, 8.364], [6.149, 10.179, 10.434], [1.297, 8.131, 5.452], [8.653, 6.045, 10.246], [3.662, 0.317, 9.926], [8.597, 4.931, 5.752], [9.448, 5.445, 18.979], [7.566, 1.872, 9.857], [2.321, 2.947, 12.059], [0.085, 3.268, 6.364], [7.946, 6.136, 12.669], [5.7, 7.046, 13.546], [8.351, 9.051, 7.608], [9.152, 0.88, 8.194], [5.559, 10.349, 6.985], [1.317, 1.958, 12.792], [10.498, 6.331, 12.092], [2.138, 6.81, 7.628], [0.934, 0.61, 10.26], [9.698, 9.311, 9.893], [5.868, 1.893, 11.928], [2.66, 6.824, 12.265], [9.245, 4.48, 8.336], [2.243, 1.184, 8.019], [7.773, 6.522, 7.703], [9.097, 5.49, 11.709], [2.968, 8.402, 11.86], [9.147, 3.828, 6.828], [1.614, 5.299, 5.57], [5.145, 3.307, 12.093], [8.038, 7.598, 5.367], [1.598, 0.23, 5.617], [6.657, 4.666, 8.963], [1.607, 3.85, 6.374], [4.051, 5.562, 8.886], [10.165, 6.702, 6.732], [6.602, 9.758, 5.846], [6.83, 0.981, 11.039], [1.216, 6.734, 6.293], [9.281, 3.913, 11.833], [5.273, 8.863, 16.286], [4.77, 9.634, 9.784], [2.69, 1.112, 6.449], [6.294, 6.013, 12.519], [1.666, 8.658, 10.859], [7.945, 0.177, 13.884], [5.816, 6.167, 10.944], [0.426, 9.668, 10.916], [8.066, 5.465, 8.884], [4.809, 3.807, 10.598], [7.91, 0.486, 12.169], [8.619, 6.443, 6.331], [5.19, 9.317, 8.217], [2.451, 5.576, 8.641], [8.099, 9.102, 5.997], [5.59, 3.943, 21.816], [4.12, 7.443, 23.203], [2.825, 2.196, 23.578], [4.091, 2.119, 19.769], [5.267, 9.193, 23.629], [1.58, 5.637, 15.962], [1.687, 0.476, 17.95], [8.12, 3.944, 21.626], [5.44, 5.845, 16.155], [6.707, 5.693, 22.107], [1.456, 2.196, 22.103], [1.565, 2.206, 19.971], [7.089, 3.79, 17.927], [9.668, 0.596, 17.521], [1.457, 9.195, 22.101], [10.276, 5.58, 16.826], [0.018, 2.193, 23.63], [3.005, 0.371, 19.487], [4.169, 9.22, 19.81], [2.826, 9.198, 23.576], [2.824, 5.699, 23.577], [4.12, 0.443, 23.206], [8.284, 3.934, 19.541], [7.03, 5.678, 19.935], [2.86, 3.825, 19.522], [7.176, 7.45, 17.829], [2.043, 3.375, 17.725], [3.748, 2.998, 12.856], [5.579, 9.03, 18.356], [2.87, 7.445, 21.619], [1.631, 9.209, 19.994], [5.265, 5.692, 23.629], [9.442, 2.231, 19.537], [8.075, 5.696, 23.582], [6.998, 0.675, 17.876], [5.584, 2.214, 18.409], [0.34, 3.946, 21.817], [6.97, 9.238, 19.874], [0.341, 7.445, 21.816], [0.019, 9.195, 23.629], [9.371, 7.444, 23.209], [9.463, 9.245, 19.324], [6.921, 2.191, 20.018], [5.903, 5.621, 18.023], [2.894, 1.565, 15.307], [0.484, 9.259, 17.624], [4.119, 3.942, 23.207], [8.12, 0.445, 21.624], [10.08, 7.423, 17.803], [8.077, 2.197, 23.584], [8.122, 7.444, 21.624], [0.427, 2.114, 18.14], [2.053, 5.699, 19.876], [6.708, 2.195, 22.109], [0.704, 9.017, 15.636], [9.899, 3.502, 16.991], [4.507, 0.361, 17.968], [2.87, 0.445, 21.62], [5.592, 0.445, 21.817], [9.373, 0.443, 23.207], [0.342, 0.445, 21.813], [1.456, 5.696, 22.103], [2.863, 7.592, 19.497], [5.267, 2.194, 23.633], [6.708, 9.194, 22.106], [8.331, 0.42, 19.373], [5.594, 7.444, 21.816], [9.37, 3.944, 23.21], [8.076, 9.197, 23.581], [8.581, 7.388, 19.292], [2.868, 3.945, 21.622], [0.018, 5.695, 23.631], [8.086, 9.115, 14.255], [2.996, 9.258, 13.206], [1.423, 0.191, 14.239], [4.765, 0.517, 15.676], [5.148, 2.532, 16.448], [4.515, 4.25, 18.489], [9.22, 1.184, 14.217], [1.727, 4.426, 12.23], [2.26, 8.176, 17.695], [8.999, 6.315, 15.524], [8.15, 2.062, 16.226], [6.828, 7.436, 15.382], [6.695, 0.84, 14.644], [9.783, 1.844, 12.166], [9.945, 7.876, 14.067], [2.959, 7.474, 15.728], [3.265, 3.541, 15.95], [4.665, 7.116, 18.644]]}, "structure_after_r2SCAN": {"cell_angstrom": [10.5, 10.5, 29.0], "elements": "O O O O O O O O O Si O O Si Si O Si Si Si O O O O O O O Si O O O O O Si O O O O O O O O O O Si Si Si O Si O O O Si O O O Si Si O O Si Si Si O Si O Si Si O O Si O Si Si O Hf O O O O O O O Hf Hf O O O Hf Hf O Hf O O O Hf Hf O Hf O O O Hf O O O O O O Hf O O O O Hf O O Hf O Hf Hf O O O O Hf O Hf O O O O O Hf O Hf Hf O Hf Hf O Hf O Hf O O O O Ca Dy O O O O O O Ca Dy O Dy Ca Ca Dy O", "tags": "100100010010101110101101110110001101111000110010000000101110111110110000222121121221112121122211111112121211212221111122122112111222221221222122111111111111111111", "positions_angstrom": [[2.491, 2.611, 10.411], [7.977, 2.748, 6.994], [0.426, 9.484, 7.576], [4.263, 8.433, 10.685], [2.584, 2.646, 5.866], [4.185, 0.449, 6.328], [9.515, 9.741, 5.389], [1.598, 5.789, 9.978], [2.039, 4.202, 7.893], [7.746, 1.691, 8.189], [10.578, 9.887, 12.362], [6.371, 1.012, 7.733], [2.359, 1.199, 9.621], [0.568, 9.525, 5.95], [5.966, 4.451, 12.841], [5.314, 5.093, 9.778], [1.511, 5.901, 11.58], [9.56, 9.828, 8.364], [6.16, 10.221, 10.403], [1.297, 8.131, 5.452], [8.621, 6.062, 10.246], [3.675, 0.326, 9.931], [8.597, 4.931, 5.752], [9.784, 5.289, 18.598], [7.562, 1.938, 9.82], [2.365, 2.98, 12.008], [0.085, 3.268, 6.364], [7.883, 6.171, 12.665], [5.6, 7.09, 13.448], [8.351, 9.051, 7.608], [9.152, 0.88, 8.194], [5.559, 10.349, 6.985], [1.355, 1.987, 12.702], [10.487, 6.332, 12.035], [2.138, 6.81, 7.628], [0.934, 0.644, 10.222], [9.729, 9.298, 9.875], [5.963, 1.897, 11.942], [2.627, 6.879, 12.222], [9.245, 4.48, 8.336], [2.243, 1.184, 8.019], [7.773, 6.522, 7.703], [9.058, 5.522, 11.722], [3.02, 8.429, 11.771], [9.147, 3.828, 6.828], [1.614, 5.299, 5.57], [5.199, 3.294, 12.045], [8.038, 7.598, 5.367], [1.598, 0.23, 5.617], [6.657, 4.666, 8.963], [1.607, 3.85, 6.374], [4.051, 5.562, 8.886], [10.165, 6.702, 6.732], [6.602, 9.758, 5.846], [6.888, 0.999, 10.997], [1.216, 6.734, 6.293], [9.237, 3.946, 11.819], [5.608, 8.737, 15.91], [4.789, 9.65, 9.774], [2.69, 1.112, 6.449], [6.232, 6.042, 12.463], [1.753, 8.692, 10.72], [8.156, 0.062, 13.652], [5.779, 6.171, 10.894], [0.487, 9.663, 10.857], [8.066, 5.465, 8.884], [4.857, 3.753, 10.541], [8.07, 0.446, 11.962], [8.619, 6.443, 6.331], [5.19, 9.317, 8.217], [2.451, 5.576, 8.641], [8.099, 9.102, 5.997], [5.895, 3.837, 21.369], [4.426, 7.337, 22.756], [3.13, 2.09, 23.131], [4.381, 2.031, 19.324], [5.572, 9.087, 23.182], [2.016, 5.48, 15.594], [1.982, 0.407, 17.523], [8.425, 3.838, 21.179], [5.727, 5.747, 15.768], [7.012, 5.587, 21.66], [1.761, 2.09, 21.656], [1.866, 2.098, 19.54], [7.367, 3.679, 17.503], [9.924, 0.492, 17.218], [1.763, 9.089, 21.654], [10.699, 5.447, 16.468], [0.324, 2.087, 23.183], [3.297, 0.277, 19.053], [4.459, 9.112, 19.378], [3.131, 9.092, 23.129], [3.129, 5.593, 23.13], [4.426, 0.337, 22.759], [8.588, 3.806, 19.116], [7.339, 5.569, 19.488], [3.142, 3.726, 19.087], [7.512, 7.312, 17.398], [2.265, 3.324, 17.331], [3.792, 3.025, 12.796], [5.887, 8.947, 17.961], [3.176, 7.339, 21.172], [1.916, 9.104, 19.515], [5.57, 5.586, 23.181], [9.74, 2.134, 19.166], [8.38, 5.59, 23.135], [7.261, 0.535, 17.488], [5.869, 2.088, 17.986], [0.645, 3.84, 21.37], [7.268, 9.127, 19.454], [0.646, 7.339, 21.368], [0.324, 9.089, 23.182], [9.676, 7.338, 22.762], [9.745, 9.104, 18.942], [7.214, 2.091, 19.574], [6.206, 5.5, 17.64], [3.116, 1.552, 15.025], [0.785, 9.158, 17.358], [4.424, 3.836, 22.76], [8.426, 0.339, 21.177], [10.483, 7.258, 17.495], [8.382, 2.09, 23.136], [8.427, 7.338, 21.177], [0.695, 2.015, 17.749], [2.36, 5.6, 19.429], [7.013, 2.089, 21.661], [0.75, 9.104, 15.404], [10.162, 3.395, 16.595], [4.783, 0.253, 17.549], [3.175, 0.339, 21.173], [5.898, 0.339, 21.369], [9.678, 0.337, 22.76], [0.647, 0.339, 21.365], [1.761, 5.59, 21.656], [3.16, 7.486, 19.021], [5.572, 2.088, 23.186], [7.014, 9.088, 21.659], [8.629, 0.305, 18.962], [5.9, 7.338, 21.368], [9.676, 3.838, 22.763], [8.381, 9.091, 23.134], [8.913, 7.236, 18.886], [3.173, 3.839, 21.175], [0.323, 5.589, 23.184], [8.326, 9.0, 13.961], [3.129, 9.334, 13.066], [1.541, 0.239, 14.152], [4.929, 0.391, 15.306], [5.482, 2.394, 16.022], [4.761, 4.145, 17.977], [9.373, 1.134, 13.996], [1.77, 4.454, 12.184], [2.62, 8.09, 17.212], [9.412, 6.209, 15.199], [8.316, 2.045, 15.891], [7.206, 7.335, 15.074], [6.879, 0.683, 14.362], [9.863, 1.89, 12.01], [10.303, 7.907, 13.895], [3.76, 7.186, 15.402], [3.584, 3.521, 15.63], [4.968, 7.0, 18.206]]}, "notes_on_the_results": {"known_limit": "Where our DFT code holds a lanthanide's 4f shell in the core, it uses pslibrary's PAW files with an added f projector. That projector was set by agreement with VASP, so a repeat in VASP isn't wholly independent. "}, "run_times": ["melt and quench of 2 cells with the learned potential PET-MAD, 64 runs (162 atoms): 2,986 to 5,353 s each on 4 vCPUs (AMD EPYC, Intel Xeon).", "r²SCAN relaxation in our DFT code, 128 runs (162 atoms): 137 to 1,012 s each on 16 vCPUs (AMD EPYC, Intel Xeon).", "HSE06 single point in our DFT code, 4 runs (162 atoms): 480 to 729 s each on 16 vCPUs (AMD EPYC)."]}